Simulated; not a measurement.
{"series": "Loss of OMe from M(CF3)(OMe)3 as a radical, in the gas", "what_changes": "the central atom, M", "about": "These values are gathered from the members' own records, and the series may have further members that aren't given here. A pair of members is compared in the methods that have both. The methods disagree on it if two put it in opposite orders, each by more than any stated margin, and it's otherwise too close to tell if one is within that margin. Signs are counted likewise. A percentage is null where the mean size is within the margin. Agreement between methods doesn't show that they're right.", "quantities": [{"quantity": "the reaction's enthalpy at 298 K, in kJ/mol", "methods_and_checks": [{"for": ["Ti(CF3)(OMe)3", "Zr(CF3)(OMe)3", "Hf(CF3)(OMe)3"], "about": "Single points, in Gaussian bases, on PBE0-D3(BJ) structures, with shared vibrational and spin–orbit terms. CCSD(T) is in a triple-zeta basis, with MP2's correction to quadruple zeta. A member may never have been made. The check that follows covers only the members that are marked as within it. On 30 measured transition metals' bond enthalpies (nearly all to F, Cl or methyl, and none of them to Zr or Hf), ωB97M-V is off by a mean of 18 kJ/mol (4.8%), and passes the marks that were set beforehand."}, {"for": ["Si(CF3)(OMe)3"], "about": "Single points, in Gaussian bases, on PBE0-D3(BJ) structures, with shared vibrational and spin–orbit terms. CCSD(T) is in a triple-zeta basis, with MP2's correction to quadruple zeta. A member may never have been made. The check that follows covers only the members that are marked as within it. On 36 measured main-group bond enthalpies (nearly all to H, halogens or alkyls, and none of them to Ga or In), ωB97M-V is off by a mean of 10 kJ/mol (3.1%), and passes the marks that were set beforehand."}], "members": [{"member": "Ti(CF3)(OMe)3", "note": "ωB97M-V's reaction energy is 32 kJ/mol below CCSD(T)'s 432 (both electronic), so the main value is unsure. Its own record has more doubts.", "ωB97M-V": 382.4, "PBE0-D3(BJ)": 389.3, "r²SCAN-D4": 405.0, "ωB97M(2)": 407.5, "CCSD(T)": 414.8}, {"member": "Zr(CF3)(OMe)3", "note": "By the learned potential, Zr(CF3)(OMe)2 has a rearranged form, with 1 C–F bond broken, that is about 192 kJ/mol lower. The values are for the intact form.", "ωB97M-V": 470.5, "PBE0-D3(BJ)": 461.1, "r²SCAN-D4": 451.5, "ωB97M(2)": 479.0, "CCSD(T)": 484.0}, {"member": "Hf(CF3)(OMe)3", "note": "By the learned potential, Hf(CF3)(OMe)2 has a rearranged form, with 1 C–F bond broken, that is about 193 kJ/mol lower. The values are for the intact form.", "ωB97M-V": 517.8, "PBE0-D3(BJ)": 498.8, "r²SCAN-D4": 497.9, "ωB97M(2)": 523.7, "CCSD(T)": 535.0}, {"member": "Si(CF3)(OMe)3", "ωB97M-V": 515.2, "PBE0-D3(BJ)": 481.7, "r²SCAN-D4": 477.4, "ωB97M(2)": 517.3, "CCSD(T)": 523.0}], "agreement": {"margin": 4.0, "all methods": {"on_each_member's_sign": {"agree": 4, "disagree": 0}, "on_each_pair's_order": {"agree": 5, "disagree": 0, "too_close_to_tell": 1}}, "PBE0-D3(BJ) against ωB97M-V": {"on_each_member's_sign": {"agree": 4, "disagree": 0}, "on_each_pair's_order": {"agree": 5, "disagree": 0, "too_close_to_tell": 1}, "mean_difference": -13.7, "mean_absolute_difference_as_percent_of_the_mean_size": 3.6, "mean_absolute_difference_in_changes_between_members_as_percent_of_their_mean_size": 29.0}, "r²SCAN-D4 against ωB97M-V": {"on_each_member's_sign": {"agree": 4, "disagree": 0}, "on_each_pair's_order": {"agree": 5, "disagree": 0, "too_close_to_tell": 1}, "mean_difference": -13.5, "mean_absolute_difference_as_percent_of_the_mean_size": 5.3, "mean_absolute_difference_in_changes_between_members_as_percent_of_their_mean_size": 40.4}, "ωB97M(2) against ωB97M-V": {"on_each_member's_sign": {"agree": 4, "disagree": 0}, "on_each_pair's_order": {"agree": 5, "disagree": 0, "too_close_to_tell": 1}, "mean_difference": 10.4, "mean_absolute_difference_as_percent_of_the_mean_size": 2.2, "mean_absolute_difference_in_changes_between_members_as_percent_of_their_mean_size": 15.9}, "CCSD(T) against ωB97M-V": {"on_each_member's_sign": {"agree": 4, "disagree": 0}, "on_each_pair's_order": {"agree": 5, "disagree": 0, "too_close_to_tell": 1}, "mean_difference": 17.7, "mean_absolute_difference_as_percent_of_the_mean_size": 3.8, "mean_absolute_difference_in_changes_between_members_as_percent_of_their_mean_size": 17.2}}}, {"quantity": "the length of the bond that breaks, in Å", "methods_and_checks": ["Relaxed in PBE0-D3(BJ), in the DFT code. On 33 measured gas-phase bond lengths, PBE0-D3(BJ) is off by a mean of 0.009 Å (0.5%), and passes the marks that were set beforehand."], "members": [{"member": "Ti(CF3)(OMe)3", "PBE0-D3(BJ)": 1.765}, {"member": "Zr(CF3)(OMe)3", "PBE0-D3(BJ)": 1.906}, {"member": "Hf(CF3)(OMe)3", "PBE0-D3(BJ)": 1.898}, {"member": "Si(CF3)(OMe)3", "PBE0-D3(BJ)": 1.612}]}]}